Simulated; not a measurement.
{"formula": "CsBa2Mn2F11", "space_group": "I4/mmm", "property": "effective masses", "method": {"name": "r²SCAN+U without spin–orbit coupling or phonons, as the bare bands' conductivity masses, averaged over each edge's carriers at 300 K", "program": "The DFT code and BoltzTraP2 26.3.1"}, "notes": ["A carrier's mass is the harmonic mean over directions.", "The distance to the next band is the least at one k-point, among the states within 0.1 eV of the edge.", "The moments are held in their order, which a real crystal may have lost at 300 K. Another order, even of nearly the same energy, can halve or double a heavy mass.", "Values are capped at 50 mₑ. A heavier mass is only rough, and the interpolation's noise can make it far too light.", "These masses can depend strongly on the U, and with the same U two codes differed by a quarter in one of our tests. Real carriers in such a crystal may hop as small polarons, which are left out.", "The remaining notes are on the crystal's structure and ground state.", "In our tests on five chlorides and bromides, the gap in r²SCAN with a U was up to 1.5 eV too narrow. We have tested no fluoride, whose gap may be several eV too narrow.", "r²SCAN+U can choose the wrong magnetic order, or give one to a crystal that really has none."], "caution": "Some of these results are doubtful; see the notes after them.", "values": {"electron_mass_mₑ": 7.8, "electron_masses_by_direction_mₑ": {"in the ab plane": 5.2, "along c": "over 50"}, "electron_density_of_states_mass_mₑ": 8.1, "effective_density_of_conduction_states_at_300_K_per_cm3": 5.8e+20, "distance_to_the_next_conduction_band_of_its_spin_eV": 0.0, "hole_mass_mₑ": 18, "hole_masses_by_direction_mₑ": {"in the ab plane": 12, "along c": "over 50"}, "hole_density_of_states_mass_mₑ": 9.4, "effective_density_of_valence_states_at_300_K_per_cm3": 7.3e+20, "distance_to_the_next_valence_band_of_its_spin_eV": 0.01}, "structure": {"cell": {"a": 5.772, "c": 16.576}, "sites": [["Cs", "2a", 0, 0, 0], ["Ba", "4d", 0, 0.5, 0.25], ["Mn", "4e", 0, 0, 0.3781], ["F", "2b", 0, 0, 0.5], ["F", "4e", 0, 0, 0.2488], ["F", "16m", 0.2275, 0.2275, 0.3662]], "relaxed_in": "r²SCAN+U (U = 1.7 eV on Mn)", "starting_structure": "a calculated one, made by putting other elements into a structure from the Materials Project or the Crystallography Open Database and relaxing it with the learned potential PET-OMat"}, "ground_state": {"method": "r²SCAN+U", "program": "dft", "energy_above_hull_meV_per_atom": 8, "magnetic_order": "antiferromagnetic"}, "notes_on_the_results": {"notes": ["Electrons: 5.21 mₑ in the ab plane and over 100000 along c, with a harmonic mean of 7.82. Their density-of-states mass, with all bands and valleys, is 8.14 mₑ. Two bands of one spin meet at the edge, to within 5 meV.", "Holes: 11.8 mₑ in the ab plane and 1200 along c, with a harmonic mean of 17.6. Their density-of-states mass, with all bands and valleys, is 9.45 mₑ. At the edge's own wavevector, the next band of its spin lies 0.33 eV lower. Among the states within 0.1 eV of the edge, that vertical distance falls to about 0.01 eV.", "The gap of these bands, 1.88 eV, is well under HSE06's, 3.70, but HSE06 can overstate the gaps of such compounds, so either may be the nearer.", "The magnetic cell is twice as large as the crystal's primitive cell. That folds the bands, so the next band can be the same one, brought from another wavevector."], "on_the_method": {"known_error": "We have no test on magnets or on bands as narrow as its electrons' and holes', whose masses depend strongly on the functional and the U, and whose real carriers often hop as small polarons."}}, "run_times": {"this_property": ["r²SCAN+U single point with band energies, 5 runs (32 atoms, 100 k-points, spin-polarised): from 29 s (bands at 28 k-points) to 3.8 min (bands at 320 k-points) on 16 vCPUs, summing to 9.0 min.", "BoltzTraP2, band interpolation and Boltzmann transport (32 atoms, 8 bands, 83 irreducible k-points): 4 s on 4 vCPUs (Intel Xeon).", "Together these used 2.4 vCPU-hours."]}}